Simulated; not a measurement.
{"formula": "Ti5Al2C3", "space_group": "R-3m", "property": "dilute substitutional solute", "of": {"solute": "Cu"}, "method": {"name": "r²SCAN supercell, relaxed in a fixed cell and corrected for its strain", "program": "dft", "known_error": "In pure non-magnetic metals, plain r²SCAN missed 22 measured heats of solution by 0.13 eV on average and up to 0.5, 32 changes of volume by 0.6 Å³ and up to 3.8, with transition metals' the worst, and 18 bindings with a vacancy by 0.07 eV and up to 0.2, and all three heats at saturation were 0.3 to 0.7 eV too high; no compound was checked."}, "notes": ["One atom of Cu took the place of one of Al or Ti or C in a supercell of 90 atoms that repeats every 9.2 Å, and the atoms were relaxed in the fixed cell. Each of six unlike sites was calculated.", "An element's sites are numbered in the order in which the structure lists them."], "values": {"replaces": "Al", "heat_of_solution_from_its_element_eV": 0.73, "chemical_potential_of_the_replaced_atom_for_that_heat_from_its_element_eV": -0.78, "heat_of_solution_at_saturation_eV": 1.04, "change_of_volume_Å3_per_solute_atom": -1.9}, "structure": {"cell": {"a": 3.064, "c": 48.534}, "sites": [["Ti", "3a", 0, 0, 0], ["Ti", "6c", 0, 0, 0.1903], ["Ti", "6c", 0, 0, 0.2845], ["Al", "6c", 0, 0, 0.0961], ["C", "3b", 0, 0, 0.5], ["C", "6c", 0, 0, 0.36]], "relaxed_in": "r²SCAN", "starting_structure": "a calculated one from the Materials Project"}, "ground_state": {"method": "r²SCAN", "program": "dft", "energy_above_hull_meV_per_atom": 0, "magnetic_order": "none"}, "notes_on_the_results": {"notes": ["Its heat of solution on Al is 0.73 eV, counted from fcc Cu (space group Fm-3m). That is for the growth of the host that favours the solute most, with a chemical potential, counted from the element at 0 K, of −0.78 eV for Al, in equilibrium with solid Ti₃AlC₂ from the Materials Project and solid Ti₃C₂ from Alexandria. The heat would be 2.77 eV on Ti3, 2.79 eV on Ti2, 3.29 eV on C2, 3.92 eV on C1 and 5.19 eV on Ti1, in the growth that favours each. So those differences needn't be site preferences. The Cu prefers the site of Al to that of Ti3 by 2.44 eV where the host is grown poorest in Al or C, and the site of Al to that of Ti3 by 1.63 eV where it is poorest in Ti. At saturation the heat on Al is 1.04 eV, with chemical potentials, counted from the elements at 0 K, of −0.30 eV for Cu and −0.78 eV for Al, in equilibrium with solid Ti₂AlC from the Materials Project, solid Ti₃CuAl₂C (structure by analogy) and solid Ti₃C₂ from Alexandria. That heat depends on how stable solid Ti₃CuAl₂C and solid Ti₃C₂ really are, for which only a predicted structure was used. The higher the heat at saturation, the less dissolves.", "With the Cu on Al, relaxing moves the nearest atoms: 6 Ti by 0.01 Å inwards; 6 Al by 0.05 Å inwards. The Cu stays on the site, and as nearest neighbours has 6 Ti at 2.87 to 2.90 Å and 6 Al at 2.99 to 3.03 Å. By the cell's stress and the host's bulk modulus, each atom of Cu would shrink the crystal by 1.9 Å³, or 14% of a mean atom's volume. The Cu has next to no moment.", "On Ti3 the Cu would change the volume by −3.8 Å³, and has 3 C at 2.12 Å. On Ti2 it would change the volume by −3.1 Å³, and has 3 C at 2.17 Å. On C2 it would change the volume by +9.8 Å³, and has 6 Ti at 2.23 to 2.54 Å. On C1 it would change the volume by +10.6 Å³, and has 6 Ti at 2.32 Å.", "No site between the atoms was calculated. Each cell was relaxed again after the Cu had been pushed 0.3 Å off its place, so that no symmetry could hold it. That gained no more than 0.02 eV. A lower form may still have been missed. Zero-point motion and the entropy of vibrations are left out."]}, "run_times": {"this_property": ["Choice of a supercell: 3 s on 16 vCPUs (AMD EPYC).", "r²SCAN single point, 3 runs (10 atoms, 1,080 k-points): 27 to 44 s each on 4 vCPUs (AMD EPYC), summing to 1.8 min.", "r²SCAN single point, 12 runs (90 atoms): from 55 s (15 k-points, spin-polarised) to 5.0 min (120 k-points) on 16 vCPUs, summing to 28 min.", "r²SCAN relaxation in a fixed cell, 18 runs (90 atoms, 15 k-points): from 33 s (4 steps) to 2.2 min (6 steps) on 16 vCPUs, summing to 24 min.", "Together these used 14 vCPU-hours.", "Its runs, timed or not, include those on the perfect crystal, but not any shared ones behind its elements' energies and its competing phases."]}}